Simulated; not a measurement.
{"formula": "FeCoSn4", "space_group": "I422", "property": "surface energy and work function", "of": {"face": "(1 0 1)", "terminations": ["half a plane of Sn, with Sn at 1.34 Å and Co at 1.70 Å beneath it as cut", "half a plane of Sn, with Fe at 0.36 Å beneath it as cut"]}, "method": {"name": "r²SCAN on a slab", "program": "dft", "known_error": "In our r²SCAN tests on four faces of Fe and Ni, work functions were 0.25 to 1.0 eV too low, and Fe's mean surface energy matched measurement; other magnets' are untested."}, "notes": ["The slab was started in the crystal's magnetic order, and no other was tried at the face.", "The surface stress is rough: in our test on one face of a metal, it went from 0.8 to 1.9 N/m with the mesh and the thickness.", "The moments are sizes, for each element's outermost atoms, however deep those lie. Each is within a sphere whose radius is about 0.4 of its atom's shortest bond, so a change in that bond at the face changes the value by that alone.", "The cut leaves half of one plane on each side, and a face that ends in a whole plane can have very different values.", "The cut breaks 34.3 Sn–Sn (3.00 to 3.47 Å), 10.8 Fe–Sn (2.77 to 2.81 Å), 7.2 Co–Sn (2.77 to 2.81 Å) and 3.6 Fe–Co (2.66 Å) bonds per nm², for the two new faces together.", "The slab's two sides differ, so its energy and stress are their means, and any pair of numbers is in the order of the terminations.", "The slab is bare and stoichiometric. A learned potential (PET-OMat) chose its cut and starting positions, from which r²SCAN relaxed it, with its middle held. A reconstruction may have been missed, and no other thickness was tried.", "The values leave out spin–orbit coupling.", "The remaining notes are on the crystal's structure and ground state.", "r²SCAN puts the magnetic metals Cr, Fe and Co too low in energy beside many of their compounds, so one that has been made can seem unstable, most of all where that element is among its competing phases. r²SCAN puts grey tin, the reference for Sn, about 0.1 eV per atom too far below white tin, the metal (against the real difference in Mehl et al., arXiv:2010.07168). So a metal's formation energy can be about 0.1 eV too high for each Sn atom, as our fit to measured intermetallics also finds, with a wide scatter. That changes its energy above the hull only where elemental Sn is a competing phase.", "r²SCAN can give a metal moments that are too large, or that the real one lacks, and can choose the wrong order."], "caution": "The crystal's structure or ground state is in some doubt; see the notes after the results.", "structure": {"cell": {"a": 6.556, "c": 5.312}, "sites": [["Fe", "2a", 0, 0, 0], ["Co", "2b", 0, 0, 0.5], ["Sn", "8j", 0.3375, 0.8375, 0.25]], "relaxed_in": "r²SCAN", "starting_structure": "a calculated one from the Materials Project", "slab": {"atoms": 72, "thickness_A": 12.4, "surface_cell": {"a": 5.35, "b": 20.69, "gamma": 90.2}}}, "values": {"mean_surface_energy_J_per_m2": 0.7, "work_function_eV": [4.25, 4.21], "mean_tensile_surface_stress_averaged_over_directions_N_per_m": 1.3, "outer_atoms_move_out_from_slab_middle_A": [{"Sn": -0.05}, {"Sn": -0.07}], "moment_within_spheres_of_topmost_atoms_μB": [{"Co": 1.48, "Fe": 2.56}, {"Co": 1.42, "Fe": 2.79}], "their_moment_within_spheres_in_the_crystal_μB": [{"Co": 1.33, "Fe": 2.53}, {"Co": 1.33, "Fe": 2.53}]}, "ground_state": {"method": "r²SCAN", "program": "dft", "energy_above_hull_meV_per_atom": 213, "magnetic_order": "antiferromagnetic"}, "notes_on_the_results": {"notes": ["Another cut of this face gives 0.64 J/m², as the mean of its two sides.", "The remaining notes are on the crystal's structure and ground state.", "In its magnetic order, a distortion shifts atoms by up to 0.02 Å, which is averaged out in the structure that is given."]}, "run_times": {"this_property": ["The learned potential PET-OMat, first guess at the structure, which DFT may not use (24 atoms): 8 s on 4 vCPUs (AMD EPYC).", "The learned potential PET-OMat, screening and relaxations of candidate slabs, 3 runs (at most 96 atoms): from 59 s (1 face) to 2.8 min (8 faces) on 16 vCPUs (AMD EPYC), summing to 4.9 min.", "r²SCAN relaxation in a fixed cell, 6 runs (spin-polarised, cell with vacuum): from 2.7 min (24 atoms, 49 k-points, 5 steps) to 15 min (48 atoms, 28 k-points, 15 steps) on 16 vCPUs (AMD EPYC), summing to 58 min.", "r²SCAN single point, 8 runs (spin-polarised): from 3.1 min (24 atoms, 121 k-points, cell with vacuum) to 13 min (72 atoms, 33 k-points, cell with vacuum) on 16 vCPUs, summing to 57 min.", "r²SCAN single point (24 atoms, 484 k-points, spin-polarised): 10 min on 4 vCPUs (Intel Xeon Platinum 8259CL).", "r²SCAN single point, 2 runs (spin-polarised): 16 s (48 atoms, 264 k-points) and 27 s (24 atoms, 660 k-points) on one H100 GPU.", "Together these used 33 vCPU-hours and 43 s of an H100.", "These runs were for 6 cuts of its faces together."]}}